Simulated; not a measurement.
{"formula": "CaAl2O4", "space_group": "P2_1/c", "property": "core-level binding energy in X-ray photoemission", "of": {"line": "O 1s"}, "method": {"name": "HSE06 without the valence electrons' spin–orbit coupling, with a core electron taken out of one atom in a supercell of 112 atoms, and the valence electrons relaxed (ΔSCF)", "program": "dft", "known_error": "In our tests without moments, this calculation in HSE06 missed 25 measured lines of B to Ti by 0.45 eV on average, mostly on the low side."}, "notes": ["The hole leaves the supercell charged. The DFT code adds 0.66 eV for its periodic images, with the electrons' permittivity of 2.8 to 2.9 that it gives in r²SCAN.", "Counted from the valence band's top, an energy tells as much of that top as of the atom's charge, and a spectrum that is counted from the Fermi level would lie higher.", "The sites of O are numbered as the structure lists them, and a value without a site is the mean over its atoms.", "The energies are the calculation's own, with no measured line to set their scale. In the supercell, the DFT code's search for a lower state of the electrons was off. Satellites, vibrations and surfaces are left out.", "The remaining notes are on the crystal's structure and ground state.", "The measured crystal that matches it was made under high pressure, and may be only metastable at normal pressure.", "A real form can lie above another if it is made at high pressure or temperature. DFT can also misrank two forms, as r²SCAN puts rutile above anatase, and hcp Co above bcc.", "The gap in r²SCAN is typically 20 to 30% too narrow, by our tests."], "caution": "The crystal's structure or ground state is in some doubt; see the notes after the results.", "values": {"binding_energy_from_the_valence_band_top_eV": 526.77, "binding_energy_from_the_valence_band_top_by_site_eV": {"O1": 526.63, "O2": 526.76, "O3": 526.97, "O4": 526.89, "O5": 526.79, "O6": 526.89, "O7": 526.68, "O8": 526.52}, "counted_from": "the valence band's top"}, "structure": {"cell": {"a": 7.937, "b": 8.604, "c": 10.274, "beta": 94.99}, "sites": [["Ca", "4e", 0.0008, 0.2141, 0.128], ["Ca", "4e", 0.4653, 0.2413, 0.1461], ["Al", "4e", 0.1787, 0.5559, 0.1388], ["Al", "4e", 0.2255, 0.0591, 0.3682], ["Al", "4e", 0.2934, 0.6081, 0.6162], ["Al", "4e", 0.304, 0.0976, 0.8901], ["O", "4e", 0.0212, 0.5156, 0.8301], ["O", "4e", 0.151, 0.7424, 0.0726], ["O", "4e", 0.2147, 0.0654, 0.0393], ["O", "4e", 0.23, 0.2442, 0.2921], ["O", "4e", 0.2712, 0.0777, 0.5376], ["O", "4e", 0.2844, 0.5752, 0.2974], ["O", "4e", 0.3495, 0.5665, 0.7824], ["O", "4e", 0.4886, 0.6578, 0.5612]], "relaxed_in": "r²SCAN", "starting_structure": "a measured one from the Crystallography Open Database"}, "ground_state": {"method": "r²SCAN", "program": "dft", "energy_above_hull_meV_per_atom": 10, "magnetic_order": "none"}, "notes_on_the_results": {"notes": ["The same calculation in plain r²SCAN gives a mean of 528.26 eV. Part of that difference is the core's own, and alike in all of the element's crystals.", "The remaining notes are on the crystal's structure and ground state.", "The crystal lies 10 meV per atom above another structure of this formula, one from the Materials Project in space group P2_1/m."]}, "run_times": {"this_property": ["HSE06 single point (56 atoms, 8 k-points): 52 s on 16 vCPUs (AMD EPYC).", "r²SCAN DFPT permittivity and Born charges with their ground state (56 atoms, 18 k-points, 18-point k-mesh for the density and further k-points of its own for the field's response): 51 s on 16 vCPUs (AMD EPYC).", "pydefect, image-charge correction: 2 s on 4 vCPUs (AMD EPYC).", "HSE06 ΔSCF core-level binding energy from a ground state and a spin-polarised core-hole run, 8 runs (112 atoms, 4 k-points): 42 to 61 min each on 32 vCPUs (AMD EPYC), summing to 6.8 h.", "r²SCAN single point (56 atoms, 8 k-points): 18 s on 4 vCPUs (Intel Xeon).", "r²SCAN ΔSCF core-level binding energy from a ground state and a spin-polarised core-hole run, 8 runs (112 atoms, 4 k-points): 74 s to 1.7 min each on 16 vCPUs (AMD EPYC), summing to 12 min.", "Together these used 222 vCPU-hours."]}}